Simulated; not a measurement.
{"formula": "La2MgSn2", "space_group": "P4/mbm", "property": "Bader charges", "method": {"name": "r²SCAN, with Bader's analysis of the density", "program": "our DFT code", "known_error": "In our tests on over 100 crystals, our DFT code's and VASP's mean charges of an element differed by 0.01 e in the median, and by about 0.3 e at most, in perchlorates, where our DFT code's match a calculation with all the electrons."}, "notes": ["A Bader charge is not an oxidation state: in a salt it's usually smaller, and in an alloy it also counts how the atoms share the space.", "Our own script averages the atoms' charges, and gives any maximum of the density on a bond between two like atoms of a non-metal or metalloid to those atoms.", "Electrons between the atoms, as in an electride, count as an atom's unless the density has a maximum there.", "The values leave out spin–orbit coupling."], "structure": {"cell": {"a": 7.984, "c": 4.763}, "sites": [["La", "4g", 0.1758, 0.6758, 0], ["Mg", "2b", 0, 0, 0.5], ["Sn", "4h", 0.3726, 0.8726, 0.5]], "relaxed_in": "r²SCAN", "starting_structure": "a calculated one from the Alexandria database"}, "values": {"mean_charges_e": {"La": 1.3, "Mg": 0.87, "Sn": -1.74}, "mean_basin_volumes_Å3": {"La": 26.6, "Mg": 17.2, "Sn": 40.7}}, "ground_state": {"method": "r²SCAN", "program": "our DFT code", "energy_above_hull_meV_per_atom": 0, "magnetic_order": "none"}, "run_times": {"this_property": ["Our DFT code, r²SCAN single point with Bader charges (10 atoms, 300 k-points): 30 s on 4 vCPUs (AMD EPYC)."]}}